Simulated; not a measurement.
{"reaction": "NbO(OMe)3 → NbO(OMe)2 + OMe", "what": "Loss of OMe from trimethoxooxoniobium as a radical, in the gas", "ligands": {"OMe": "methoxo"}, "about": "Each species is calculated as one uncharged molecule in vacuum, in its lowest form found, whatever its form in a real solid, liquid or vapour. Molecules are chosen to fill series, and some have never been made.", "series": ["Loss of OMe from MO(OMe)3 as a radical, in the gas", "Loss of X from Nb(O)X3 as a radical, in the gas"], "method": {"program": "The DFT code, in Gaussian basis sets, with all electrons and scalar relativity (X2C).", "structures": "Shapes, conformers and spins were searched with the learned potential OrbMol-v2. The lowest few of each spin were then relaxed in PBE0-D3(BJ), which also gave the harmonic vibrations. That used x2c-TZVPPall on C and H, and the energies' basis on other atoms.", "energies": "Single points on those structures, each with a search for lower electronic states, in x2c-TZVPPall (quadruple zeta from K on) with added diffuse functions, and with no counterpoise correction. Open shells are unrestricted, and so is a singlet where that lowers it. Each species has the spin that is lowest in ωB97M-V, which is the main method. ωB97M(2) is a double hybrid. Its second-order term can fail badly for a partly filled d shell, above all in the first row.", "CCSD(T)": "On restricted Hartree–Fock orbitals, in x2c-TZVPPall, plus MP2's change on going to x2c-QZVPPall with added diffuse functions. Hf to Hg instead have cc-pwCVTZ-PP and cc-pwCVQZ-PP, with core potentials. The valence is correlated, with any shells just under it, and the rest is frozen. It isn't extrapolated to a complete basis.", "thermal_terms": "An ideal gas at 1 bar, of rigid rotors with PBE0-D3(BJ)'s unscaled harmonic vibrations. The entropy of modes under about 100 cm⁻¹ is damped by Grimme's formula. Only one conformer counts, so entropies and free energies of floppy molecules are rough. All the methods share these terms, and the spin–orbit shift.", "charges_and_bond_orders": "Intrinsic charges and spin populations come from the DFT code's own form of intrinsic atomic orbitals, and bond orders are Wiberg–Mayer indices in similar orbitals.", "spin_orbit_coupling": "Its shift is that of self-consistent two-component PBE0, in a triple-zeta basis with spin–orbit core potentials on heavy atoms. A light degenerate radical has its first-order lowering instead, and a free F, Cl or Br atom has its hydride's shift plus that lowering (an atom's from the DFT code's built-in PBE atom)."}, "check_against_measurements": "This reaction counts as unchecked, as the check had too few cases like it. On 30 measured transition metals' bond enthalpies (nearly all to F, Cl or methyl, and none of them to Zr or Hf), ωB97M-V is off by a mean of 18 kJ/mol (4.8%), and passes the marks that were set beforehand.", "check_of_the_search": "Of 139 random reactions that were searched again, with 2.5 times the effort and other random starts, 0 of 263 species and 2 of 32 saddles came out over 4 kJ/mol lower. The largest fall in a barrier was 41 kJ/mol (13%). The reaction enthalpies moved by a mean of 0.1 kJ/mol (0.04%). That leaves out 1 whose repeat hadn't ended.", "products_less_reactants": {"enthalpy_at_298_K_kJ_per_mol": {"ωB97M-V": 440.5, "PBE0-D3(BJ)": 431.1, "r²SCAN-D4": 434.5, "ωB97M(2)": 448.9, "CCSD(T)": 451.2}, "agreement": "The 5 values agree on its sign. They span 20 kJ/mol, or 5% of ωB97M-V's.", "its_parts_kJ_per_mol": {"ωB97M-V electronic energy": 454.9, "spin–orbit shift": -0.9, "PBE0-D3(BJ) zero-point energy": -15.7, "heating to 298 K": 2.1}, "PBE0-D3(BJ)_entropy_at_298_K_J_per_mol_K": 183, "ωB97M-V_Gibbs_energy_at_1_bar_kJ_per_mol": {"298 K": 386, "500 K": 347, "700 K": 309}, "D3(BJ)_dispersion's_part_of_PBE0's_value_kJ_per_mol": 8.6}, "the_broken_bond_in_PBE0-D3(BJ)": {"ligand": "OMe", "distances_Å": {"Nb–O": 1.89}, "bond_order": 0.91, "relaxed_force_constant_N_per_m": 382, "ligand's_intrinsic_charge_e": -0.37, "ligand's_Bader_charge_e": -0.58, "electronic_energy_to_part_the_unrelaxed_fragments_kJ_per_mol": 466, "their_relaxation_afterwards_kJ_per_mol": {"the rest": -16, "the ligand": -5}}, "ceilings_on_the_rate": {"method": "A rough ceiling, as no path was searched: the equilibrium constant, times the rate at which the two products would rejoin if every collision of hard spheres 5 Å across did so, and at most kT/h. A barrier to rejoining, a change of spin or the need to line up makes the real rate lower, perhaps by powers of ten. It's the forward rate alone, in the high-pressure limit, so a small molecule at a reactor's pressure can be far slower, and a surface far faster. The rates aren't checked against measurements, and an error of 10 kJ/mol changes one 8-fold at 300 °C. The methods share their entropies, whose error can be tenfold too, and isn't in the spread.", "200 °C": {"log10_of_the_rate_per_s": {"ωB97M-V": -29.0, "PBE0-D3(BJ)": -28.0, "r²SCAN-D4": -28.4, "ωB97M(2)": -30.0, "CCSD(T)": -30.2}, "spread_across_methods_in_powers_of_ten": 2.2, "in_ωB97M-V": {"set_by": "the products' parting", "ΔH_kJ_per_mol": 439, "log10_of_the_prefactor_of_exp(−ΔH/RT)_per_s": 19.5}}, "300 °C": {"log10_of_the_rate_per_s": {"ωB97M-V": -20.5, "PBE0-D3(BJ)": -19.7, "r²SCAN-D4": -20.0, "ωB97M(2)": -21.3, "CCSD(T)": -21.5}, "spread_across_methods_in_powers_of_ten": 1.8, "in_ωB97M-V": {"set_by": "the products' parting", "ΔH_kJ_per_mol": 438, "log10_of_the_prefactor_of_exp(−ΔH/RT)_per_s": 19.4}}, "400 °C": {"log10_of_the_rate_per_s": {"ωB97M-V": -14.6, "PBE0-D3(BJ)": -13.9, "r²SCAN-D4": -14.1, "ωB97M(2)": -15.2, "CCSD(T)": -15.4}, "spread_across_methods_in_powers_of_ten": 1.6, "in_ωB97M-V": {"set_by": "the products' parting", "ΔH_kJ_per_mol": 437, "log10_of_the_prefactor_of_exp(−ΔH/RT)_per_s": 19.3}}}, "species": [{"species": "NbO(OMe)3", "name": "trimethoxooxoniobium", "formula": "C3H9NbO4", "spin": "singlet", "starts_relaxed": {"by the learned potential": 32, "by DFT, until clearly higher": 1}, "in_PBE0-D3(BJ)": {"bonds_to_the_centre": [{"ligand": "O", "count": 1, "distances_Å": {"Nb–O": 1.699}, "bond_order": 1.94, "relaxed_force_constant_N_per_m": 796, "ligand's_intrinsic_charge_e": -0.62}, {"ligand": "OMe", "count": 3, "distances_Å": {"Nb–O": 1.89}, "bond_order": 0.91, "relaxed_force_constant_N_per_m": 382, "ligand's_intrinsic_charge_e": -0.37}], "angles_degrees": {"O–Nb–O": [108, 110, 111]}, "centre's_charge_e": {"intrinsic": 1.72, "Bader": 2.72}, "dipole_moment_D": 0.75, "highest_filled_level_eV": -8.1, "orbital_gap_eV": 7.73, "zero_point_energy_kJ_per_mol": 336.6, "entropy_at_298_K_J_per_mol_K": 462, "strongest_harmonic_infrared_bands_[cm⁻¹,km/mol]": [[590, 326], [1002, 168], [1155, 1038], [1187, 276], [3018, 259]], "atoms_Å": "Nb 0.000 0.000 0.000; O 0.906 -0.586 -1.312; C 2.551 0.393 1.735; O 1.191 0.413 1.408; H 3.153 0.010 0.906; H 2.712 -0.242 2.611; H 2.888 1.405 1.976; C -1.127 2.364 -1.679; O -0.930 1.546 -0.560; H -2.186 2.374 -1.949; H -0.548 2.008 -2.537; H -0.819 3.387 -1.447; C -1.614 -2.649 0.216; O -1.216 -1.345 0.532; H -1.466 -3.300 1.082; H -1.039 -3.046 -0.626; H -2.675 -2.658 -0.046"}}, {"species": "NbO(OMe)2", "name": "dimethoxooxoniobium", "formula": "C2H6NbO3", "spin": "doublet", "⟨S²⟩_in_ωB97M-V": 0.753, "starts_relaxed": {"by the learned potential": 32, "by DFT, until clearly higher": 1}, "in_PBE0-D3(BJ)": {"bonds_to_the_centre": [{"ligand": "O", "count": 1, "distances_Å": {"Nb–O": 1.699}, "bond_order": 1.99, "relaxed_force_constant_N_per_m": 781, "ligand's_intrinsic_charge_e": -0.61}, {"ligand": "OMe", "count": 2, "distances_Å": {"Nb–O": 1.885}, "bond_order": 0.95, "relaxed_force_constant_N_per_m": 380, "ligand's_intrinsic_charge_e": -0.37}], "angles_degrees": {"O–Nb–O": [115, 123]}, "centre's_charge_e": {"intrinsic": 1.35, "Bader": 2.19}, "centre's_intrinsic_spin_population": 1.04, "dipole_moment_D": 2.63, "highest_filled_level_eV": -5.58, "orbital_gap_eV": 3.66, "zero_point_energy_kJ_per_mol": 225.4, "entropy_at_298_K_J_per_mol_K": 413, "strongest_harmonic_infrared_bands_[cm⁻¹,km/mol]": [[578, 119], [999, 241], [1178, 207], [1186, 571], [3022, 169]], "atoms_Å": "Nb 0.000 0.000 0.000; O -0.505 1.574 -0.390; C -1.321 -0.589 2.851; O -0.553 -0.634 1.687; H -0.697 -0.847 3.710; H -2.139 -1.312 2.790; H -1.742 0.408 3.009; C 0.255 -1.461 -2.827; O 0.327 -1.130 -1.473; H -0.536 -2.199 -2.990; H 1.204 -1.897 -3.148; H 0.047 -0.579 -3.439"}}, {"species": "OMe", "name": "methoxyl radical", "formula": "CH3O", "smiles": "C[O]", "spin": "doublet", "⟨S²⟩_in_ωB97M-V": 0.754}], "run_times": ["search over shapes, conformers and spins, with the learned potential OrbMol-v2, 3 runs (5 to 17 atoms): 16 to 120 s each on 4 vCPUs (AMD EPYC).", "PBE0-D3(BJ) relaxations and vibrations, in the DFT code (17 atoms): 207 s on 8 vCPUs (AMD EPYC).", "single points in four functionals, with PBE0's charges and bond orders, in the DFT code (17 atoms): 119 s on 8 vCPUs (AMD EPYC).", "PBE0-D3(BJ) relaxations and vibrations, in the DFT code, 2 runs (5 to 12 atoms): 26 to 378 s each on 4 vCPUs (AMD EPYC).", "single points in four functionals, with PBE0's charges and bond orders, in the DFT code, 2 runs (5 to 12 atoms): 17 to 227 s each on 4 vCPUs (AMD EPYC).", "PBE0 single points without and with spin–orbit coupling, in the DFT code (17 atoms): 18 s on 8 vCPUs (AMD EPYC).", "CCSD(T) in a triple-zeta basis, and MP2 in a quadruple-zeta one, in the DFT code, 2 runs (12 to 17 atoms): 385 to 516 s each on 16 vCPUs (AMD EPYC).", "PBE0 single points without and with spin–orbit coupling, in the DFT code, 2 runs (5 to 12 atoms): 7 to 68 s each on 4 vCPUs (AMD EPYC).", "CCSD(T) in a triple-zeta basis, and MP2 in a quadruple-zeta one, in the DFT code (5 atoms): 16 s on 4 vCPUs (AMD EPYC).", "PBE0-D3(BJ) single points of the two unrelaxed fragments, in the DFT code (12 atoms): 18 s on 4 vCPUs (AMD EPYC)."]}